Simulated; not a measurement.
{"material": "amorphous LaAlO₃", "defect": "interstitial C", "method": "These results are calculated by density functional theory, in the hybrid HSE06 unless a key names another functional. The film is modelled by 6 periodic cells, with no surface, which were chosen from 8 for a low energy and a wide gap. First the learned potential PET-MAD-S 1.6 quenched them from the melt at about 60 K/ps, with springs to keep hot anions from pairing. r²SCAN then aged each by keeping whichever of over 100 local disturbances lowered it, and r²SCAN+rVV10 relaxed it to zero stress. Plain r²SCAN then relaxed its atoms once more. Each site is a random hollow of a cell. The film only relaxes about the defect, and isn't melted or annealed with it, so an impurity that was there during growth may be bonded otherwise. The search can move the defect by a bond or more, and to another place at each charge. Our plane-wave PAW DFT code relaxed each charge at fixed volume and spin, first in r²SCAN (500 eV) from distorted starts and from the neighbouring charges' structures, and then in HSE06 (450 eV) from the best of those, at the k-point (¼, ¼, ¼), with Γ too for the band edges. Spin–orbit coupling and zero-point motion are left out. Charged cells have Kumagai and Oba's correction, and vertical levels that of Gake et al., both in our own code, with the film's dielectric constants from perturbation theory in r²SCAN, at Γ in one to three of its cells.", "known_error": "In our tests, mostly on vacancies, H and main-group guests in oxides and nitrides, a site's thermodynamic level in HSE06 moved by 0.05 eV in VASP at the same structures (root mean square), by 0.2 in a cell four times as large, and by 0.2 with 60% more starts, which moved a mean of six sites by 0.1. Most hardly moved, and a few by 1 eV or more. Those starts moved HSE06's vertical levels by 0.4 eV, and formation energies in both HSE06 and r²SCAN by 0.2, apart from two sites in Si₃N₄. Where we compared them, HSE06's gaps of such cells lay from about 1.5 eV under measured ones (SiO₂ and AlN) to about 1 over (Nb₂O₅), so whether a level near an edge is in a real film's gap isn't settled.", "check_against_measurements": "In HSE06, eleven vertical levels in amorphous oxides were 0.9 eV from measured absorption, photoemission and detrapping energies (root mean square), which misses our bar of 0.6, though an absorption also has the attraction that these leave out. The error in a change was 1.2 eV, against 2.1 for predicting none. HSE06's thermodynamic levels in two silicate glasses failed against redox potentials in melts: under 80% of pairs were in order, and changes were worse than predicting none. A melt compensates each charge and these cells don't, and the errors follow the defect's charge, by about 1 eV for each unit.", "definitions": "A level is the Fermi level at which two relaxed charges are equal in energy, whatever barrier lies between them. A vertical level keeps the atoms of its first charge, and has no attraction between electron and hole. Each method's edges are its own highest filled and lowest empty levels of the same cell with nothing added. They can be tail states, and they and the film's own traps can lie on the miscoordinated atoms that a fast quench leaves. U is the level at which a charge gains an electron less that at which it loses one. It is given only at sites where every carrier is on or beside the defect, and the spin on the C changes in both steps with no bond between anions made or broken, so its mean needn't be the difference of the mean levels. A carrier counts as spread if under about half of it lies in a sphere of 15 atoms' volume. So small a cell can't hold a shallow, hydrogen-like state. A state with no unpaired electron is spin-restricted. Each method has its own state of each charge, which is the lowest that it found, except that one with a spread carrier has to be 0.7 eV lower to count, and one with a carrier trapped elsewhere 0.5 eV. Charges that weren't tried can be lower, as the film itself can trap further carriers. A bond is any contact within 0.45 Å of the covalent radii's sum that no third atom bridges at over 80°. Formation energies have the Fermi level at the method's own valence edge, and exchange atoms with graphite. They leave out what the glass itself gained, where undoing the defect shows a gain. If the C held all the change, its formal valence would be the charge. An atom's spin or share is that in its Voronoi cell.", "charges_tried": ["+4", "+3", "+2", "+1", "0", "−1", "−2", "−3", "−4"], "site": "1 of 6", "place_angstrom": [1.5, 8.56, 6.75], "the_host_cells_atoms_by_number_of_bonds_in_r2scan": {"Al": {"4": 18, "5": 3}, "La": {"6": 6, "7": 9, "8": 5, "9": 1}, "O": {"3": 19, "4": 42, "5": 2}}, "structure_before_relaxing_made_from_the_r2scan_host": {"lattice_angstrom": [[11.308, -0.097, 0.206], [-0.097, 11.416, 0.007], [0.204, 0.007, 11.607]], "positions_angstrom": {"Al1": [1.47, 2.74, 6.25], "Al2": [2.61, 8.55, 4.9], "Al3": [5.11, 5.37, 9.05], "Al4": [10.72, 0.56, 5.37], "Al5": [3.9, 3.0, 1.41], "Al6": [9.84, 9.94, 7.42], "Al7": [2.59, 4.5, 3.79], "Al8": [10.85, 7.65, 5.43], "Al9": [9.4, 4.23, 0.49], "Al10": [3.88, 0.74, 11.05], "Al11": [4.68, 2.21, 4.29], "Al12": [1.26, 10.45, 0.66], "Al13": [3.54, 9.13, 10.35], "Al14": [1.08, 6.88, 10.67], "Al15": [7.06, 7.38, 7.76], "Al16": [10.46, 9.15, 10.4], "Al17": [0.74, 9.8, 3.15], "Al18": [0.61, 4.41, 1.35], "Al19": [4.67, 7.02, 3.39], "Al20": [3.34, 0.16, 5.91], "Al21": [7.64, 9.97, 2.11], "La22": [6.93, 4.98, 2.39], "La23": [7.05, 3.17, 10.75], "La24": [7.0, 4.27, 6.32], "La25": [4.63, 10.68, 2.52], "La26": [1.61, 1.46, 2.86], "La27": [2.09, 5.69, 7.29], "La28": [3.55, 5.96, 0.56], "La29": [10.14, 7.19, 1.77], "La30": [7.06, 10.79, 10.01], "La31": [7.03, 7.64, 11.42], "La32": [4.37, 8.85, 7.37], "La33": [9.77, 5.81, 8.59], "La34": [1.37, 3.31, 9.9], "La35": [1.24, 11.2, 8.58], "La36": [10.24, 0.76, 11.65], "La37": [6.98, 11.3, 6.13], "La38": [7.73, 7.98, 4.71], "La39": [4.73, 2.14, 8.08], "La40": [10.33, 4.53, 4.85], "La41": [9.42, 1.89, 8.11], "La42": [8.16, 1.67, 3.16], "O43": [8.83, -0.09, 1.9], "O44": [5.46, 1.11, 10.31], "O45": [1.05, 4.07, 3.05], "O46": [3.28, 5.95, 3.18], "O47": [8.37, 1.33, 10.23], "O48": [6.22, 4.05, 8.69], "O49": [2.42, 3.74, 0.78], "O50": [3.03, 7.37, 6.08], "O51": [0.83, 0.72, 0.96], "O52": [9.27, 3.98, 6.99], "O53": [4.03, 8.61, 3.82], "O54": [9.3, 4.18, 10.26], "O55": [8.14, 8.28, 2.21], "O56": [8.94, 9.78, 10.97], "O57": [5.25, 9.03, 9.96], "O58": [11.01, 3.25, 0.4], "O59": [10.76, 9.21, 8.68], "O60": [0.01, 11.2, 3.86], "O61": [0.2, 9.25, 1.59], "O62": [5.29, 3.91, 0.98], "O63": [2.28, 4.11, 5.46], "O64": [8.03, 6.43, 6.65], "O65": [5.95, 1.5, 3.35], "O66": [5.06, 2.96, 5.77], "O67": [0.86, 5.82, 9.3], "O68": [6.89, 10.2, 3.76], "O69": [5.47, 5.98, 10.64], "O70": [3.55, 4.52, 8.88], "O71": [0.3, 2.2, 5.05], "O72": [9.04, 0.99, 5.26], "O73": [10.21, 4.85, 2.09], "O74": [9.87, 6.86, 4.19], "O75": [2.8, 9.53, 8.83], "O76": [7.05, 1.78, 7.45], "O77": [2.47, 1.4, 6.81], "O78": [3.68, 3.2, 3.19], "O79": [5.31, 6.98, 1.72], "O80": [2.21, 10.49, 2.44], "O81": [11.23, 1.38, 9.61], "O82": [0.78, 3.56, 7.61], "O83": [0.45, 10.33, 10.75], "O84": [5.43, 6.63, 7.86], "O85": [3.59, 0.8, 4.32], "O86": [8.13, 3.95, 4.2], "O87": [8.21, 5.77, 0.66], "O88": [6.28, 10.05, 0.96], "O89": [6.06, 6.34, 4.24], "O90": [0.99, 5.96, 0.57], "O91": [4.71, 11.34, 6.86], "O92": [3.79, 1.29, 1.13], "O93": [8.23, 3.04, 1.16], "O94": [2.86, 1.42, 9.79], "O95": [11.26, 6.31, 6.47], "O96": [3.17, 10.48, 11.45], "O97": [10.81, 7.54, 10.97], "O98": [0.94, 8.45, 4.29], "O99": [9.76, 8.92, 5.99], "O100": [7.98, 7.35, 9.24], "O101": [2.65, 7.69, 10.85], "O102": [6.69, 8.86, 6.8], "O103": [10.95, -0.05, 6.99], "O104": [2.56, 10.01, 5.87], "O105": [8.41, 10.8, 7.94], "C106": [1.5, 8.56, 6.75]}}, "gap_in_hse06_ev": 5.22, "gap_in_r2scan_ev": 4.06, "levels": [{"charges": "+4/+3", "above_valence_edge_in_hse06_ev": 2.94, "below_conduction_edge_in_hse06_ev": 2.27, "above_valence_edge_in_r2scan_ev": 2.04}, {"charges": "+3/+2", "above_valence_edge_in_hse06_ev": 1.64, "below_conduction_edge_in_hse06_ev": 3.58, "above_valence_edge_in_r2scan_ev": 0.82}, {"charges": "+2/+1", "above_valence_edge_in_hse06_ev": 3.63, "below_conduction_edge_in_hse06_ev": 1.58, "above_valence_edge_in_r2scan_ev": 2.76}, {"charges": "+1/0", "above_valence_edge_in_hse06_ev": 3.21, "below_conduction_edge_in_hse06_ev": 2.01, "above_valence_edge_in_r2scan_ev": 2.6, "notes_on_hse06": ["Here neither charge is the lowest anywhere in the gap."]}, {"charges": "0/−1", "above_valence_edge_in_hse06_ev": 3.24, "below_conduction_edge_in_hse06_ev": 1.98, "above_valence_edge_in_r2scan_ev": 2.38}, {"charges": "−1/−2", "above_valence_edge_in_hse06_ev": 4.13, "below_conduction_edge_in_hse06_ev": 1.09, "above_valence_edge_in_r2scan_ev": 3.12}, {"charges": "−2/−3", "above_valence_edge_in_hse06_ev": 3.74, "below_conduction_edge_in_hse06_ev": 1.48, "above_valence_edge_in_r2scan_ev": 2.88}, {"charges": "−3/−4", "above_valence_edge_in_hse06_ev": 4.01, "below_conduction_edge_in_hse06_ev": 1.21, "above_valence_edge_in_r2scan_ev": 3.26}, {"charges": "+4/+2", "above_valence_edge_in_hse06_ev": 2.29, "below_conduction_edge_in_hse06_ev": 2.93, "above_valence_edge_in_r2scan_ev": 1.43}, {"charges": "+2/0", "above_valence_edge_in_hse06_ev": 3.42, "below_conduction_edge_in_hse06_ev": 1.8, "above_valence_edge_in_r2scan_ev": 2.68}, {"charges": "−1/−3", "above_valence_edge_in_hse06_ev": 3.93, "below_conduction_edge_in_hse06_ev": 1.29, "above_valence_edge_in_r2scan_ev": 3.0}, {"charges": "+2/−1", "above_valence_edge_in_hse06_ev": 3.36, "below_conduction_edge_in_hse06_ev": 1.86, "above_valence_edge_in_r2scan_ev": 2.58}], "vertical_levels": [{"from_charge": "+3", "to_charge": "+4", "above_valence_edge_in_hse06_ev": 0.28, "below_conduction_edge_in_hse06_ev": 4.94}, {"from_charge": "+3", "to_charge": "+2", "above_valence_edge_in_hse06_ev": 4.99, "below_conduction_edge_in_hse06_ev": 0.23}, {"from_charge": "+2", "to_charge": "+1", "above_valence_edge_in_hse06_ev": 5.04, "below_conduction_edge_in_hse06_ev": 0.17}, {"from_charge": "+1", "to_charge": "+2", "above_valence_edge_in_hse06_ev": 2.11, "below_conduction_edge_in_hse06_ev": 3.11}, {"from_charge": "0", "to_charge": "+1", "above_valence_edge_in_hse06_ev": 0.75, "below_conduction_edge_in_hse06_ev": 4.47}, {"from_charge": "0", "to_charge": "−1", "above_valence_edge_in_hse06_ev": 4.71, "below_conduction_edge_in_hse06_ev": 0.51}, {"from_charge": "−1", "to_charge": "0", "above_valence_edge_in_hse06_ev": 1.73, "below_conduction_edge_in_hse06_ev": 3.48}, {"from_charge": "−1", "to_charge": "−2", "above_valence_edge_in_hse06_ev": 5.39, "below_conduction_edge_in_hse06_ev": -0.17, "notes_on_hse06": ["Here it lies within the conduction band."]}, {"from_charge": "−2", "to_charge": "−1", "above_valence_edge_in_hse06_ev": 2.26, "below_conduction_edge_in_hse06_ev": 2.96}, {"from_charge": "−3", "to_charge": "−2", "above_valence_edge_in_hse06_ev": 2.28, "below_conduction_edge_in_hse06_ev": 2.94}, {"from_charge": "−3", "to_charge": "−4", "above_valence_edge_in_hse06_ev": 4.95, "below_conduction_edge_in_hse06_ev": 0.27}, {"from_charge": "−4", "to_charge": "−3", "above_valence_edge_in_hse06_ev": 2.99, "below_conduction_edge_in_hse06_ev": 2.23}], "u_by_charge_in_hse06_ev": {"+3": -1.31, "+2": 2.0, "+1": -0.43, "0": 0.03, "−1": 0.89, "−2": -0.39, "−3": 0.27}, "states_in_hse06": [{"charge": "+4", "unpaired_electrons": 0, "lowest_of_the_charges_tried_at_fermi_levels": "below 2.29 eV", "formation_energy_in_r2scan_ev": -3.08, "correction_included_in_hse06_ev": 1.49, "bonds_of_the_added_C": "O at 1.22, O at 1.28, O at 1.35 Å", "other_minima": [{"uncorrected_energy_over_this_in_hse06_ev": 0.18, "unpaired_electrons": 0}], "unpaired_electrons_tried_in_either_method": [0], "starts": {"HSE06": 2, "r²SCAN": 14}, "largest_force_ev_per_angstrom": 0.029, "relaxed_positions_of_atoms_that_moved_over_0.15_angstrom": {"Al2": [3.12, 8.15, 4.08], "Al3": [5.29, 5.17, 8.82], "Al5": [4.29, 2.82, 1.82], "Al6": [9.63, 10.08, 7.41], "Al7": [2.71, 4.66, 3.92], "Al8": [10.1, 7.47, 5.85], "Al10": [3.77, 0.81, 11.2], "Al12": [1.24, 9.8, 0.33], "Al15": [7.23, 7.33, 7.6], "Al16": [10.21, 9.06, 10.37], "Al17": [0.84, 10.12, 2.86], "Al18": [0.87, 4.4, 1.42], "Al19": [4.98, 6.71, 3.27], "Al20": [3.07, 0.12, 5.57], "Al21": [7.6, 10.04, 1.9], "La22": [7.03, 4.72, 2.34], "La24": [7.01, 4.41, 6.17], "La25": [4.68, 10.75, 2.69], "La26": [1.45, 1.72, 2.58], "La28": [3.79, 5.5, 0.14], "La29": [10.02, 7.24, 1.87], "La30": [6.84, 10.86, 10.04], "La31": [7.08, 7.52, 11.29], "La32": [4.5, 9.14, 7.39], "La34": [1.24, 3.45, 9.96], "La36": [10.23, 0.92, 11.69], "La37": [6.81, 11.3, 6.12], "La38": [7.51, 8.15, 4.53], "La39": [4.52, 1.93, 8.26], "La41": [9.56, 1.86, 8.17], "La42": [8.04, 1.49, 3.19], "O43": [8.88, -0.1, 1.76], "O44": [5.37, 1.3, 10.52], "O45": [1.13, 4.36, 3.21], "O46": [3.23, 6.38, 3.71], "O48": [6.16, 3.65, 8.44], "O49": [2.74, 3.76, 1.3], "O50": [2.55, 8.13, 5.82], "O51": [1.18, -0.2, 1.46], "O52": [9.09, 3.92, 7.12], "O53": [4.83, 8.37, 3.78], "O54": [10.03, 4.04, 10.41], "O55": [7.99, 8.33, 2.16], "O56": [8.62, 9.48, 10.96], "O57": [5.18, 8.72, 10.0], "O58": [11.57, 2.7, 0.96], "O59": [10.53, 9.28, 8.66], "O60": [0.14, 11.31, 3.9], "O61": [0.46, 8.84, 1.72], "O62": [5.42, 3.72, 0.89], "O63": [2.49, 4.12, 5.58], "O64": [8.39, 6.59, 6.47], "O65": [5.66, 1.77, 2.96], "O66": [5.65, 2.25, 5.84], "O67": [0.91, 6.07, 9.14], "O68": [6.95, 10.51, 3.61], "O69": [5.87, 5.56, 10.41], "O70": [3.57, 4.77, 8.98], "O73": [10.47, 4.94, 1.82], "O76": [5.51, -0.14, 8.05], "O78": [4.14, 3.68, 3.49], "O79": [5.32, 6.47, 1.6], "O80": [2.43, 9.59, 3.45], "O82": [0.94, 3.62, 7.64], "O83": [0.18, 10.29, 10.78], "O84": [5.74, 6.3, 7.54], "O85": [3.26, 1.18, 4.19], "O86": [8.25, 3.8, 4.17], "O88": [6.12, 10.21, 0.96], "O89": [6.27, 6.02, 4.21], "O90": [1.29, 5.53, 0.09], "O91": [4.49, 10.69, 5.51], "O92": [3.61, 1.26, 1.31], "O93": [8.45, 2.94, 1.12], "O94": [2.76, 1.51, 9.92], "O95": [11.1, 6.18, 6.59], "O98": [0.45, 8.72, 5.42], "O99": [9.3, 9.05, 6.04], "O100": [8.04, 7.18, 9.13], "O101": [2.25, 8.13, 11.15], "O104": [1.87, 10.21, 6.22], "O105": [8.27, 11.07, 7.93], "C106": [1.56, 9.03, 5.82]}}, {"charge": "+3", "unpaired_electrons": 1, "carriers": "on or beside the defect", "formation_energy_in_r2scan_ev": -1.04, "correction_included_in_hse06_ev": 0.81, "bonds_of_the_added_C": "O at 1.32, O at 1.37, O at 1.40 Å", "atoms_with_most_spin": [{"atom": "C106", "spin": 0.64}], "unpaired_electrons_tried_in_either_method": [1], "starts": {"HSE06": 1, "r²SCAN": 24}, "largest_force_ev_per_angstrom": 0.008, "relaxed_positions_of_atoms_that_moved_over_0.15_angstrom": {"Al2": [3.15, 8.17, 4.1], "Al3": [5.19, 5.2, 8.84], "Al5": [4.27, 2.83, 1.81], "Al6": [9.67, 10.04, 7.43], "Al7": [2.7, 4.67, 3.88], "Al8": [10.61, 7.66, 5.57], "Al10": [3.78, 0.81, 11.2], "Al12": [1.27, 9.8, 0.41], "Al16": [10.26, 9.08, 10.41], "Al17": [0.91, 10.0, 3.02], "Al18": [0.86, 4.38, 1.39], "Al19": [5.01, 6.72, 3.29], "Al20": [3.04, 0.1, 5.54], "La22": [7.03, 4.71, 2.31], "La24": [6.99, 4.38, 6.13], "La25": [4.71, 10.73, 2.69], "La26": [1.44, 1.67, 2.58], "La28": [3.76, 5.55, 0.19], "La30": [6.86, 10.86, 10.02], "La32": [4.48, 9.12, 7.35], "La34": [1.26, 3.47, 9.92], "La36": [10.23, 0.94, 11.67], "La37": [6.8, 11.29, 6.11], "La39": [4.51, 1.9, 8.24], "La41": [9.58, 1.87, 8.15], "La42": [8.06, 1.49, 3.18], "O43": [8.89, -0.1, 1.75], "O44": [5.38, 1.3, 10.52], "O45": [1.11, 4.39, 3.19], "O46": [3.25, 6.39, 3.66], "O48": [6.1, 3.72, 8.41], "O49": [2.74, 3.78, 1.3], "O50": [2.63, 8.1, 5.83], "O51": [1.21, -0.26, 1.56], "O53": [4.89, 8.35, 3.87], "O54": [10.01, 4.1, 10.33], "O56": [8.65, 9.47, 10.95], "O57": [5.22, 8.76, 10.03], "O58": [11.58, 2.67, 0.93], "O59": [10.57, 9.3, 8.71], "O60": [0.17, 11.32, 3.92], "O61": [0.53, 8.78, 1.78], "O62": [5.41, 3.73, 0.87], "O63": [2.49, 4.15, 5.56], "O64": [8.04, 6.41, 6.5], "O65": [5.68, 1.78, 2.96], "O66": [5.63, 2.22, 5.83], "O67": [0.89, 6.13, 9.08], "O68": [6.99, 10.54, 3.65], "O69": [5.8, 5.58, 10.43], "O70": [3.49, 4.72, 9.03], "O71": [0.27, 2.32, 5.14], "O73": [10.46, 4.93, 1.75], "O76": [5.54, -0.13, 8.06], "O78": [4.12, 3.67, 3.48], "O79": [5.35, 6.5, 1.61], "O80": [2.63, 9.64, 3.34], "O82": [0.93, 3.66, 7.61], "O83": [0.22, 10.29, 10.83], "O84": [5.45, 6.46, 7.64], "O85": [3.26, 1.18, 4.17], "O86": [8.27, 3.79, 4.14], "O89": [6.28, 5.95, 4.2], "O90": [1.27, 5.51, 0.04], "O91": [4.49, 10.72, 5.53], "O92": [3.61, 1.28, 1.29], "O93": [8.44, 2.96, 1.05], "O94": [2.77, 1.49, 9.9], "O98": [0.74, 8.71, 4.76], "O99": [9.52, 8.94, 6.07], "O100": [7.97, 7.15, 9.13], "O101": [2.31, 8.09, 11.14], "O104": [1.83, 10.22, 6.14], "O105": [8.29, 11.02, 7.91], "C106": [1.53, 8.96, 5.85]}}, {"charge": "+2", "unpaired_electrons": 0, "carriers": "on or beside the defect", "lowest_of_the_charges_tried_at_fermi_levels": "above 2.29 eV and below 3.36 eV", "formation_energy_in_r2scan_ev": -0.22, "correction_included_in_hse06_ev": 0.47, "bonds_of_the_added_C": "O at 1.26, O at 1.29, Al at 2.01 Å", "other_minima": [{"uncorrected_energy_over_this_in_hse06_ev": 0.38, "unpaired_electrons": 0}], "unpaired_electrons_tried_in_either_method": [0, 2], "starts": {"HSE06": 2, "r²SCAN": 38}, "largest_force_ev_per_angstrom": 0.011, "relaxed_positions_of_atoms_that_moved_over_0.15_angstrom": {"Al1": [1.6, 2.58, 6.25], "Al2": [2.65, 8.29, 4.28], "Al3": [5.24, 5.2, 8.92], "Al5": [4.02, 3.06, 1.59], "Al7": [2.68, 4.62, 4.0], "Al10": [3.77, 0.82, 11.28], "Al11": [4.63, 2.21, 4.43], "Al12": [1.07, 10.45, 0.5], "Al13": [3.59, 9.25, 10.49], "Al16": [10.28, 9.12, 10.34], "Al17": [0.73, 9.86, 3.37], "Al18": [0.77, 4.54, 1.42], "Al19": [4.74, 6.83, 3.4], "Al20": [3.0, -0.15, 5.42], "La24": [6.89, 4.4, 6.19], "La25": [4.72, 10.69, 2.8], "La26": [1.47, 1.73, 2.78], "La28": [3.67, 5.83, 0.08], "La29": [10.26, 7.27, 1.83], "La30": [6.91, 10.92, 10.07], "La31": [7.19, 7.61, 11.33], "La32": [4.63, 9.22, 7.63], "La36": [10.19, 1.02, 11.7], "La37": [6.83, 11.3, 6.03], "La39": [4.53, 1.83, 8.27], "La42": [8.04, 1.57, 3.15], "O43": [8.79, -0.08, 1.74], "O44": [5.36, 1.22, 10.58], "O45": [1.18, 4.25, 3.17], "O46": [3.08, 6.34, 4.02], "O47": [8.33, 1.41, 10.1], "O48": [6.13, 3.71, 8.5], "O49": [2.55, 3.86, 0.96], "O50": [2.35, 7.95, 7.23], "O52": [9.12, 3.89, 7.04], "O53": [4.31, 8.48, 3.65], "O54": [9.53, 4.15, 10.34], "O56": [8.67, 9.5, 10.88], "O57": [5.28, 8.88, 10.13], "O58": [11.17, 3.22, 0.61], "O60": [-0.07, 11.33, 3.8], "O61": [0.6, 9.31, 1.73], "O62": [5.44, 3.74, 0.93], "O63": [2.56, 3.93, 5.6], "O65": [5.81, 1.42, 3.42], "O66": [5.41, 2.44, 5.96], "O68": [7.06, 10.26, 3.75], "O69": [5.83, 5.68, 10.49], "O70": [3.54, 4.71, 9.12], "O73": [10.36, 4.97, 2.09], "O74": [9.75, 6.78, 4.18], "O75": [3.15, 10.15, 9.07], "O76": [5.76, -0.05, 8.05], "O77": [2.49, 1.11, 6.74], "O78": [4.01, 3.58, 3.34], "O79": [5.11, 6.52, 1.72], "O80": [2.4, 10.16, 3.87], "O82": [0.97, 3.44, 7.63], "O83": [0.19, 10.38, 10.75], "O84": [5.54, 6.43, 7.69], "O85": [3.2, 1.2, 4.26], "O88": [6.18, 10.04, 1.08], "O89": [6.12, 6.18, 4.26], "O90": [1.12, 5.98, 0.45], "O91": [4.54, 10.69, 5.62], "O92": [3.62, 1.37, 1.37], "O93": [8.4, 2.97, 1.17], "O94": [2.76, 1.5, 9.99], "O95": [11.27, 6.16, 6.41], "O96": [3.08, 10.5, 11.71], "O98": [0.78, 8.24, 4.16], "O100": [8.02, 7.17, 9.15], "O101": [2.64, 7.78, 10.67], "O104": [2.05, 9.94, 6.47], "O105": [8.39, 10.98, 7.81], "C106": [2.33, 8.7, 6.23]}}, {"charge": "+1", "unpaired_electrons": 1, "carriers": "on or beside the defect", "formation_energy_in_r2scan_ev": 2.54, "correction_included_in_hse06_ev": 0.13, "bonds_of_the_added_C": "O at 1.33, O at 1.38, Al at 1.96, La at 2.54 Å", "atoms_with_most_spin": [{"atom": "C106", "spin": 0.55}, {"atom": "O50", "spin": 0.13, "from_the_added_atom_angstrom": 1.3, "bonds": "C at 1.33, La at 2.31, La at 2.45 Å"}, {"atom": "O104", "spin": 0.11, "from_the_added_atom_angstrom": 1.4, "bonds": "C at 1.38, Al at 1.85, La at 2.53 Å"}], "unpaired_electrons_tried_in_either_method": [1], "starts": {"HSE06": 2, "r²SCAN": 38}, "largest_force_ev_per_angstrom": 0.023, "relaxed_positions_of_atoms_that_moved_over_0.15_angstrom": {"Al1": [1.58, 2.61, 6.26], "Al2": [2.63, 8.28, 4.36], "Al3": [5.23, 5.18, 8.92], "Al5": [4.02, 3.08, 1.59], "Al7": [2.67, 4.62, 4.01], "Al10": [3.78, 0.83, 11.28], "Al11": [4.61, 2.21, 4.43], "Al12": [1.09, 10.48, 0.48], "Al13": [3.62, 9.27, 10.5], "Al16": [10.28, 9.14, 10.34], "Al17": [0.74, 9.87, 3.36], "Al18": [0.77, 4.56, 1.41], "Al19": [4.72, 6.84, 3.41], "Al20": [2.98, -0.15, 5.44], "La24": [6.87, 4.42, 6.2], "La25": [4.71, 10.68, 2.83], "La26": [1.47, 1.74, 2.78], "La28": [3.66, 5.88, 0.06], "La29": [10.3, 7.29, 1.87], "La30": [6.9, 10.9, 10.0], "La31": [7.2, 7.62, 11.34], "La32": [4.52, 9.23, 7.5], "La36": [10.19, 1.02, 11.68], "La37": [6.84, 11.29, 6.03], "La39": [4.52, 1.83, 8.25], "La41": [9.58, 1.85, 8.13], "La42": [8.03, 1.59, 3.14], "O43": [8.8, -0.07, 1.75], "O44": [5.37, 1.21, 10.58], "O45": [1.18, 4.25, 3.16], "O46": [3.09, 6.33, 4.04], "O47": [8.34, 1.4, 10.09], "O48": [6.12, 3.69, 8.52], "O49": [2.57, 3.91, 0.95], "O50": [2.45, 7.94, 7.39], "O52": [9.11, 3.9, 7.04], "O53": [4.28, 8.48, 3.65], "O54": [9.52, 4.15, 10.32], "O56": [8.68, 9.53, 10.87], "O57": [5.3, 8.84, 10.21], "O58": [11.18, 3.25, 0.58], "O60": [-0.08, 11.33, 3.78], "O61": [0.6, 9.35, 1.7], "O62": [5.46, 3.73, 0.96], "O63": [2.53, 3.96, 5.61], "O65": [5.81, 1.42, 3.43], "O66": [5.39, 2.5, 5.96], "O68": [7.08, 10.25, 3.76], "O69": [5.83, 5.66, 10.49], "O70": [3.53, 4.73, 9.13], "O73": [10.36, 4.98, 2.08], "O74": [9.75, 6.77, 4.2], "O75": [3.25, 10.25, 9.12], "O76": [5.77, 0.0, 8.01], "O77": [2.48, 1.15, 6.76], "O78": [3.99, 3.58, 3.34], "O79": [5.11, 6.52, 1.73], "O80": [2.39, 10.17, 3.9], "O82": [0.9, 3.47, 7.63], "O83": [0.2, 10.39, 10.73], "O84": [5.56, 6.37, 7.67], "O85": [3.17, 1.21, 4.27], "O88": [6.18, 10.04, 1.12], "O89": [6.12, 6.19, 4.26], "O90": [1.12, 6.03, 0.47], "O91": [4.57, 10.77, 5.54], "O92": [3.61, 1.4, 1.36], "O93": [8.42, 2.97, 1.16], "O94": [2.77, 1.53, 10.01], "O96": [3.09, 10.51, 11.73], "O98": [0.76, 8.22, 4.06], "O100": [8.01, 7.19, 9.15], "O101": [2.62, 7.83, 10.67], "O104": [2.12, 9.98, 6.53], "O105": [8.4, 10.96, 7.81], "C106": [2.38, 8.64, 6.27]}}, {"charge": "0", "unpaired_electrons": 0, "carriers": "on or beside the defect", "formation_energy_in_r2scan_ev": 5.14, "bonds_of_the_added_C": "O at 1.27, Al at 1.96, Al at 2.01 Å", "other_minima": [{"uncorrected_energy_over_this_in_hse06_ev": 0.23, "unpaired_electrons": 0}, {"uncorrected_energy_over_this_in_hse06_ev": 0.46, "unpaired_electrons": 2}], "unpaired_electrons_tried_in_either_method": [0, 2], "starts": {"HSE06": 3, "r²SCAN": 45}, "largest_force_ev_per_angstrom": 0.022, "relaxed_positions_of_atoms_that_moved_over_0.15_angstrom": {"Al6": [9.83, 10.08, 7.71], "Al8": [10.95, 7.52, 5.37], "Al11": [4.72, 2.38, 4.3], "Al16": [10.46, 9.2, 10.56], "Al19": [4.61, 6.9, 3.26], "Al20": [3.52, 0.15, 5.86], "La22": [6.84, 4.73, 2.42], "La24": [7.05, 4.13, 6.29], "La25": [4.56, 10.55, 2.46], "La28": [3.58, 5.88, 0.41], "La30": [7.03, 10.79, 10.19], "La36": [10.27, 0.99, 11.71], "La38": [7.58, 7.73, 4.6], "O46": [3.17, 5.92, 3.06], "O51": [0.79, 0.78, 1.13], "O56": [8.85, 9.58, 11.05], "O59": [10.83, 9.34, 8.86], "O60": [0.09, 11.16, 4.03], "O65": [6.11, 2.4, 3.29], "O66": [4.95, 3.03, 5.87], "O68": [6.75, 10.6, 3.6], "O69": [5.6, 5.92, 10.59], "O70": [3.54, 4.64, 9.0], "O76": [7.08, 1.82, 7.3], "O82": [0.97, 3.53, 7.65], "O83": [0.38, 10.47, 10.88], "O85": [3.94, 0.78, 4.27], "O89": [5.93, 6.15, 4.15], "O99": [9.07, 9.58, 5.18], "O103": [10.9, 0.07, 7.13], "O104": [2.75, 10.01, 5.73], "O105": [8.33, 10.85, 8.11], "C106": [-1.46, 9.16, 5.84]}}, {"charge": "−1", "unpaired_electrons": 1, "carriers": "on or beside the defect", "lowest_of_the_charges_tried_at_fermi_levels": "above 3.36 eV and below 3.93 eV", "formation_energy_in_r2scan_ev": 7.52, "correction_included_in_hse06_ev": 0.03, "bonds_of_the_added_C": "O at 1.38, Al at 1.91, Al at 1.95 Å", "atoms_with_most_spin": [{"atom": "C106", "spin": 0.61}, {"atom": "O99", "spin": 0.17, "from_the_added_atom_angstrom": 1.4, "bonds": "C at 1.38, La at 2.36, La at 2.51 Å"}], "other_minima": [{"uncorrected_energy_over_this_in_hse06_ev": 0.38, "unpaired_electrons": 1}], "unpaired_electrons_tried_in_either_method": [1, 3], "starts": {"HSE06": 2, "r²SCAN": 37}, "largest_force_ev_per_angstrom": 0.026, "relaxed_positions_of_atoms_that_moved_over_0.15_angstrom": {"Al6": [9.84, 10.02, 7.62], "Al11": [4.72, 2.4, 4.31], "Al20": [3.53, 0.16, 5.84], "La22": [6.86, 4.79, 2.45], "La24": [7.07, 4.08, 6.27], "La25": [4.57, 10.54, 2.42], "La36": [10.28, 0.98, 11.69], "La37": [7.12, 11.17, 6.1], "La38": [7.79, 7.76, 4.72], "O51": [0.81, 0.78, 1.09], "O55": [8.1, 8.39, 2.34], "O56": [8.88, 9.61, 11.03], "O59": [10.84, 9.35, 8.83], "O64": [7.95, 6.28, 6.66], "O65": [6.13, 2.5, 3.36], "O66": [4.9, 3.04, 5.89], "O68": [6.71, 10.73, 3.54], "O72": [9.07, 1.17, 5.28], "O73": [10.27, 4.94, 1.95], "O74": [9.96, 6.74, 4.12], "O77": [2.57, 1.36, 6.7], "O82": [0.97, 3.52, 7.63], "O83": [0.41, 10.47, 10.86], "O85": [3.95, 0.79, 4.26], "O86": [8.32, 4.02, 4.2], "O89": [6.0, 6.22, 4.15], "O90": [1.09, 5.92, 0.47], "O99": [8.96, 9.76, 5.16], "O103": [10.9, 0.07, 7.1], "O104": [2.73, 10.03, 5.73], "O105": [8.37, 10.85, 8.09], "C106": [-1.57, 9.09, 5.81]}}, {"charge": "−2", "unpaired_electrons": 0, "carriers": "on or beside the defect", "formation_energy_in_r2scan_ev": 10.64, "correction_included_in_hse06_ev": 0.28, "bonds_of_the_added_C": "O at 1.54, Al at 1.93, La at 2.45, La at 2.47, La at 2.56 Å", "unpaired_electrons_tried_in_either_method": [0, 2], "starts": {"HSE06": 2, "r²SCAN": 35}, "largest_force_ev_per_angstrom": 0.024, "relaxed_positions_of_atoms_that_moved_over_0.15_angstrom": {"Al1": [1.54, 2.61, 6.29], "Al7": [2.38, 4.6, 3.99], "La24": [6.94, 4.43, 6.23], "La27": [2.18, 5.56, 7.2], "La33": [9.9, 5.71, 8.4], "La42": [8.01, 1.67, 3.18], "O50": [3.18, 7.32, 6.08], "O52": [9.1, 3.89, 7.02], "O63": [2.66, 3.73, 5.53], "O65": [5.81, 1.47, 3.23], "O66": [5.37, 2.68, 5.78], "O74": [9.78, 6.97, 4.07], "O76": [6.96, 1.36, 7.9], "O77": [2.47, 1.23, 6.88], "O86": [7.97, 3.94, 4.14], "O95": [12.34, 5.6, 5.25], "C106": [0.06, 6.2, 6.14]}}, {"charge": "−3", "unpaired_electrons": 1, "carriers": "on or beside the defect", "lowest_of_the_charges_tried_at_fermi_levels": "above 3.93 eV and below 4.01 eV", "formation_energy_in_r2scan_ev": 13.52, "correction_included_in_hse06_ev": 0.63, "bonds_of_the_added_C": "Al at 1.92, La at 2.46, La at 2.50, La at 2.56 Å", "atoms_with_most_spin": [{"atom": "C106", "spin": 0.77}], "unpaired_electrons_tried_in_either_method": [1], "starts": {"HSE06": 1, "r²SCAN": 33}, "largest_force_ev_per_angstrom": 0.045, "relaxed_positions_of_atoms_that_moved_over_0.15_angstrom": {"Al1": [2.14, 2.75, 6.15], "Al2": [2.66, 8.4, 4.82], "Al4": [10.9, 0.7, 5.44], "Al5": [4.5, 2.63, 1.75], "Al11": [4.79, 2.11, 4.38], "Al19": [4.64, 6.98, 3.16], "Al20": [3.45, 0.02, 5.84], "La24": [7.14, 3.94, 6.36], "La28": [3.57, 5.66, 0.35], "La34": [1.49, 3.32, 10.05], "La39": [4.57, 1.97, 8.1], "La40": [10.51, 4.46, 4.92], "La41": [9.41, 1.74, 8.19], "La42": [7.99, 1.76, 3.26], "O46": [3.28, 5.9, 2.99], "O48": [5.87, 3.96, 8.54], "O49": [2.25, 3.71, 0.69], "O50": [3.18, 7.27, 6.0], "O52": [9.32, 3.83, 7.12], "O53": [3.96, 8.53, 3.61], "O54": [9.12, 4.23, 10.31], "O55": [8.18, 8.4, 2.3], "O60": [0.13, 11.28, 3.92], "O63": [4.02, 2.76, 5.88], "O64": [7.9, 6.26, 6.64], "O65": [5.68, 1.76, 2.71], "O66": [6.41, 2.0, 5.07], "O67": [0.73, 5.67, 9.39], "O68": [6.82, 10.37, 3.74], "O69": [5.9, 5.77, 10.64], "O70": [3.48, 5.04, 9.57], "O71": [0.64, 2.23, 5.18], "O72": [9.21, 1.15, 5.28], "O76": [7.05, 1.74, 7.7], "O77": [2.42, 1.01, 6.79], "O79": [5.31, 6.94, 1.53], "O82": [1.99, 3.4, 7.77], "O85": [3.8, 0.62, 4.24], "O87": [8.29, 5.9, 0.73], "O89": [6.03, 6.4, 4.07], "O95": [13.36, 4.34, 5.55], "O104": [2.75, 9.85, 5.76], "C106": [-0.04, 6.31, 6.43]}}, {"charge": "−4", "unpaired_electrons": 0, "carriers": "on or beside the defect", "lowest_of_the_charges_tried_at_fermi_levels": "above 4.01 eV", "formation_energy_in_r2scan_ev": 16.78, "correction_included_in_hse06_ev": 1.29, "bonds_of_the_added_C": "Al at 1.87, La at 2.38, La at 2.38, La at 2.42 Å", "unpaired_electrons_tried_in_either_method": [0], "starts": {"HSE06": 1, "r²SCAN": 34}, "largest_force_ev_per_angstrom": 0.041, "relaxed_positions_of_atoms_that_moved_over_0.15_angstrom": {"Al1": [2.18, 2.74, 6.16], "Al2": [2.65, 8.41, 4.8], "Al4": [10.91, 0.71, 5.45], "Al5": [4.52, 2.63, 1.75], "Al11": [4.81, 2.09, 4.37], "Al19": [4.64, 7.0, 3.14], "Al20": [3.46, 0.02, 5.84], "La24": [7.13, 3.94, 6.35], "La28": [3.58, 5.66, 0.35], "La34": [1.51, 3.37, 10.03], "La39": [4.58, 1.97, 8.11], "La40": [10.57, 4.51, 5.02], "La41": [9.4, 1.76, 8.19], "La42": [8.02, 1.79, 3.27], "O43": [8.79, 0.05, 1.95], "O46": [3.3, 5.9, 2.97], "O48": [5.86, 3.97, 8.52], "O49": [2.26, 3.71, 0.69], "O50": [3.22, 7.29, 5.96], "O52": [9.29, 3.83, 7.12], "O53": [3.93, 8.55, 3.57], "O54": [9.12, 4.2, 10.31], "O60": [0.11, 11.3, 3.92], "O63": [4.06, 2.72, 5.88], "O64": [7.82, 6.26, 6.64], "O65": [5.7, 1.74, 2.7], "O66": [6.43, 1.97, 5.07], "O67": [0.74, 5.7, 9.37], "O68": [6.83, 10.35, 3.74], "O69": [5.93, 5.76, 10.63], "O70": [3.5, 4.99, 9.64], "O71": [0.67, 2.22, 5.19], "O72": [9.21, 1.15, 5.3], "O76": [7.04, 1.73, 7.71], "O77": [2.44, 1.01, 6.81], "O79": [5.31, 6.97, 1.51], "O82": [2.02, 3.41, 7.76], "O84": [5.36, 6.72, 8.01], "O85": [3.81, 0.61, 4.23], "O87": [8.29, 5.91, 0.71], "O89": [6.03, 6.43, 4.05], "O95": [13.44, 4.29, 5.53], "O100": [7.98, 7.5, 9.15], "O104": [2.75, 9.86, 5.75], "C106": [-0.07, 6.25, 6.4]}}]}